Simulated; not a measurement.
{"formula": "Rb2SiH4", "space_group": "P2_1/m", "property": "spin–orbit splittings at the band edges", "method": {"name": "r²SCAN with spin–orbit coupling", "program": "dft", "known_error": "In our tests on 11 semiconductors with no atom heavier than tellurium, r²SCAN's split-off energies were typically 5% under the measured ones (in Carrier and Wei, arXiv:cond-mat/0403409), while its gaps are usually too narrow, and its spin splittings have had only one test against measurement (Sakano et al., arXiv:1205.3005)."}, "notes": ["The bands, and so the gap, were made self-consistent with spin–orbit coupling, with no atom moved.", "The crystal has an inversion, which with time reversal keeps every level twofold, so no band's spins are split.", "Coordinates of k are in the reciprocal axes of the conventional cell.", "The remaining notes are on the crystal's structure and ground state.", "The gap in r²SCAN is typically 20 to 30% too narrow, by our tests."], "structure": {"cell": {"a": 7.713, "b": 4.727, "c": 8.868, "beta": 107.84}, "sites": [["Rb", "2e", 0.0054, 0.25, 0.2966], ["Rb", "2e", 0.4819, 0.25, 0.6915], ["Si", "2e", 0.2583, 0.25, 0.994], ["H", "2e", 0.4588, 0.25, 0.0947], ["H", "2e", 0.7506, 0.25, 0.5024], ["H", "4f", 0.2007, 0.012, 0.0847]], "relaxed_in": "r²SCAN", "starting_structure": "a calculated one from the Alexandria database"}, "values": {"r²SCAN_gap_without_the_coupling_eV": 3.18, "r²SCAN_gap_with_the_coupling_eV": 3.18, "valence_top_at": "zone-boundary point k = (0, 0, 0.5)", "conduction_bottom_at": "near k = (0.5, 0.48, 0)", "valence_spin_splitting_meV": 0, "valence_spin_splitting_coefficient_α_eV_Å": 0, "conduction_spin_splitting_meV": 0, "conduction_spin_splitting_coefficient_α_eV_Å": 0}, "ground_state": {"method": "r²SCAN", "program": "dft", "energy_above_hull_meV_per_atom": 58, "magnetic_order": "none"}, "notes_on_the_results": {"notes": ["Without the coupling, neither edge is a threefold level that lies clear of the other bands, so no split-off energy is given."]}, "run_times": {"this_property": ["r²SCAN+SOC single point with band energies (14 atoms, 32 k-points, with a search for the band edges over many further k-points): 6 s on 16 vCPUs (AMD EPYC)."]}}